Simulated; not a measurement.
{"formula": "Mn2Pd8Pt", "space_group": "C2/m", "property": "magnetic ground state among collinear orders", "method": {"name": "r²SCAN", "program": "dft", "known_error": "On metals of V to Ni other than oxides and halides in our tests, it told rightly whether a magnet has a net moment or is an antiferromagnet in 82 of 96, made strong magnets' net moments 14% too large on average, and gave moments to 13 of 22 that have no magnetic order. Its competing phases and elements may have used any of our builds. Put on one zero, their energies agreed within 0.13 meV per atom in nine of ten, but about one magnetic run in fifty ended in another state."}, "notes": ["The moments are spins alone, and a site's is that within a sphere whose radius is about 0.4 of its atom's shortest bond.", "The values with spin–orbit coupling rest on a further run, with no atom moved and the spins started along c. All the others leave it out.", "Plain r²SCAN's moments in the antiferromagnetic metals that we tested were about right where the measured ones are large, but 1 to 2 μB too high where those are about 2 μB or less. Plain r²SCAN also gives moments, small or large, to many metals that have no magnetic order."], "caution": "Some of these results are doubtful; see the notes after them.", "structure": {"cell": {"a": 14.02, "b": 3.931, "c": 6.163, "beta": 105.38}, "sites": [["Mn", "4i", 0.275, 0, 0.3552], ["Pd", "4i", 0.0959, 0, 0.4583], ["Pd", "4i", 0.1812, 0, 0.9125], ["Pd", "4i", 0.3584, 0, 0.8053], ["Pd", "4i", 0.4546, 0, 0.2707], ["Pt", "2a", 0, 0, 0]], "relaxed_in": "r²SCAN", "starting_structure": "a calculated one from the Alexandria database"}, "values": {"magnetic_order": "antiferromagnetic", "kind_of_order_is_decided_in_this_method": true, "net_moment_μB_per_formula_unit": 0.0, "site_moments_μB": {"Mn": [4.14, -4.14]}, "with_spin_orbit": {"sizes_of_spin_moments_μB": {"Mn": 4.13}}, "without_it_on_the_same_k_points": {"sizes_of_spin_moments_μB": {"Mn": 4.14}}, "list_of_orders": [{"order": "the ground state's order (spins opposed in all of the Mn–Mn pairs at 2.92 Å, all at 4.64 Å and all at 6.04 Å)", "energy_meV_per_magnetic_atom": -54}, {"order": "spins opposed in all of the Mn–Mn pairs at 2.92 Å, none at 4.64 Å and none at 6.04 Å", "energy_meV_per_magnetic_atom": -51}, {"order": "spins opposed in all of the Mn–Mn pairs at 2.92 Å, all at 4.64 Å and none at 6.04 Å", "energy_meV_per_magnetic_atom": -48}, {"order": "spins opposed in all of the Mn–Mn pairs at 2.92 Å, none at 4.64 Å and all at 6.04 Å", "energy_meV_per_magnetic_atom": -40}, {"order": "parallel spins", "energy_meV_per_magnetic_atom": 0}]}, "ground_state": {"method": "r²SCAN", "program": "dft", "energy_above_hull_meV_per_atom": 35}, "notes_on_the_results": {"notes": ["By their coarse meshes of k-points, the list's energies can be several meV off.", "Spins are opposed in all of the Mn–Mn pairs at 2.86 Å and in none at 3.93 Å. The spins form alternating (001) layers, 1.7 to 4.2 Å apart.", "This is the lowest state found from 12 collinear starts. The list's distances and energies, per Mn, are from rougher runs with fewer k-points, on the structure relaxed from parallel spins. With the two compared states relaxed and with the full k-points, this state lies 57 meV per Mn below parallel spins. The list leaves out further states, from −37 up."]}}